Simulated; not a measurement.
{"formula": "LiYP4O12", "space_group": "C2/c", "property": "Bader charges", "method": {"name": "r²SCAN, with Bader's analysis of the density", "program": "our DFT code", "known_error": "In our tests on over 100 crystals, our DFT code's and VASP's mean charges of an element differed by 0.01 e in the median, and by about 0.3 e at most, in perchlorates, where our DFT code's match a calculation with all the electrons."}, "notes": ["Sites are numbered by element in the order of the structure's list, and are given only where an element's atoms differ by 0.05 e or more.", "A Bader charge is not an oxidation state: in a salt it's usually smaller, and in an alloy it also counts how the atoms share the space.", "Our own script averages the atoms' charges, and gives any maximum of the density on a bond between two like atoms of a non-metal or metalloid to those atoms.", "The remaining notes are on the crystal's structure and ground state.", "The gap in r²SCAN is typically 20 to 30% too narrow, by our tests."], "values": {"mean_charges_e": {"Li": 0.91, "Y": 2.41, "P": 3.89, "O": -1.57}, "charges_of_unlike_sites_e": {"O1": -1.57, "O2": -1.56, "O3": -1.55, "O4": -1.54, "O5": -1.61, "O6": -1.6}, "mean_basin_volumes_Å3": {"Li": 3.1, "Y": 12.3, "P": 2.8, "O": 16.0}}, "structure": {"cell": {"a": 16.26, "b": 7.025, "c": 9.581, "beta": 126.13}, "sites": [["Li", "4e", 0, 0.2065, 0.25], ["Y", "4e", 0, 0.7028, 0.25], ["P", "8f", 0.1372, 0.0531, 0.615], ["P", "8f", 0.1461, 0.3489, 0.1953], ["O", "8f", 0.0646, 0.0038, 0.4271], ["O", "8f", 0.0703, 0.4149, 0.2244], ["O", "8f", 0.1129, 0.2171, 0.683], ["O", "8f", 0.1279, 0.3833, 0.0261], ["O", "8f", 0.1567, 0.1245, 0.2338], ["O", "8f", 0.2449, 0.0792, 0.6477]], "relaxed_in": "r²SCAN", "starting_structure": "a calculated one from the Materials Project"}, "ground_state": {"method": "r²SCAN", "program": "our DFT code", "energy_above_hull_meV_per_atom": 0, "magnetic_order": "none"}, "run_times": {"this_property": ["Our DFT code, r²SCAN single point with Bader charges (36 atoms, 96 k-points): 27 s on 16 vCPUs (AMD EPYC)."]}}